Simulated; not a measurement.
{"formula": "Ca2Cu3O5", "space_group": "Immm", "property": "infrared spectrum", "method": {"name": "r²SCAN, from the harmonic vibrations at Γ and the Born charges, with those charges from Berry phases, and with the electronic permittivity in HSE06", "program": "dft", "known_error": "In our tests of r²SCAN on 200 measured infrared and Raman lines of 41 crystals, half of the frequencies were within 1.6% and nine in ten within 7%, soft ones worst, but no intensity was compared with a measurement; none of those tests was on a magnet."}, "notes": ["In our tests HSE06's electronic permittivity was 5% below the measured one in MnO, and 7 to 25% below PBEsol+U's in four oxides.", "By symmetry, the optical modes are 4Ag + 4B2g + 4B3g, seen in Raman spectra alone; and 5B1u + 5B2u + 5B3u, seen in infrared spectra alone.", "Only a few kinds of bond are examined in naming a mode's motion, so it may also stretch others.", "The magnetic order has less symmetry than the atoms, and the modes are averaged over its domains, so any splitting that it causes is left out.", "The lines are at their harmonic, transverse frequencies, and a negative one is imaginary. Stability away from Γ wasn't calculated. Intensities are areas, averaged over directions and for a mole of the formula as it's written. A relative one has the largest as 100, and is null where symmetry forbids the line. Brackets give the direction of the field that is absorbed. Only the main shares of the kinetic energy are given.", "The remaining notes are on the crystal's structure and ground state.", "r²SCAN can choose the wrong magnetic order, or give one to a crystal that really has none."], "caution": "Some of these results are doubtful; see the notes after them.", "values": {"infrared_active_lines": 15, "strongest_line_cm-1": null, "as_calculated_for_the_unstable_structure": {"strongest_line_cm-1": 334, "its_intensity_km_per_mol": 1247, "total_intensity_km_per_mol": 6545, "highest_polar_longitudinal_frequency_cm-1": 709, "lines": [{"frequency_cm-1": -172, "symmetry": "B3u (∥ a)", "relative_intensity": 71, "raman_active": false, "kinetic_energy": "O 59%, Cu 40%", "motion": "stretches Cu–O"}, {"frequency_cm-1": -160, "symmetry": "B2g", "relative_intensity": null, "raman_active": true, "kinetic_energy": "O 57%, Cu 43%", "motion": "stretches Cu–O"}, {"frequency_cm-1": 85, "symmetry": "B2g", "relative_intensity": null, "raman_active": true, "kinetic_energy": "O 42%, Ca 39%, Cu 18%"}, {"frequency_cm-1": 94, "symmetry": "B3u (∥ a)", "relative_intensity": 6, "raman_active": false, "kinetic_energy": "O 50%, Cu 42%"}, {"frequency_cm-1": 136, "symmetry": "B3u (∥ a)", "relative_intensity": 0, "raman_active": false, "kinetic_energy": "O 78%, Cu 20%"}, {"frequency_cm-1": 152, "symmetry": "B2u (∥ b)", "relative_intensity": 0, "raman_active": false, "kinetic_energy": "Cu 71%, O 16%"}, {"frequency_cm-1": 154, "symmetry": "B3g", "relative_intensity": null, "raman_active": true, "kinetic_energy": "Ca 67%, Cu 23%"}, {"frequency_cm-1": 173, "symmetry": "B3u (∥ a)", "relative_intensity": 22, "raman_active": false, "kinetic_energy": "Ca 56%, Cu 29%, O 15%"}, {"frequency_cm-1": 176, "symmetry": "B2g", "relative_intensity": null, "raman_active": true, "kinetic_energy": "Ca 53%, O 24%, Cu 23%"}, {"frequency_cm-1": 210, "symmetry": "B1u (∥ c)", "relative_intensity": 20, "raman_active": false, "kinetic_energy": "Ca 58%, Cu 30%"}, {"frequency_cm-1": 213, "symmetry": "Ag", "relative_intensity": null, "raman_active": true, "kinetic_energy": "Cu 89%"}, {"frequency_cm-1": 214, "symmetry": "B2u (∥ b)", "relative_intensity": 20, "raman_active": false, "kinetic_energy": "Ca 63%, Cu 31%"}, {"frequency_cm-1": 215, "symmetry": "B3g", "relative_intensity": null, "raman_active": true, "kinetic_energy": "Cu 60%, Ca 30%"}, {"frequency_cm-1": 226, "symmetry": "B2g", "relative_intensity": null, "raman_active": true, "kinetic_energy": "O 77%, Cu 15%"}, {"frequency_cm-1": 240, "symmetry": "Ag", "relative_intensity": null, "raman_active": true, "kinetic_energy": "Ca 91%"}, {"frequency_cm-1": 245, "symmetry": "B1u (∥ c)", "relative_intensity": 20, "raman_active": false, "kinetic_energy": "Cu 67%, Ca 18%, O 16%"}, {"frequency_cm-1": 246, "symmetry": "B3u (∥ a)", "relative_intensity": 38, "raman_active": false, "kinetic_energy": "O 75%, Cu 15%"}, {"frequency_cm-1": 312, "symmetry": "B3g", "relative_intensity": null, "raman_active": true, "kinetic_energy": "O 93%"}, {"frequency_cm-1": 325, "symmetry": "B2u (∥ b)", "relative_intensity": 48, "raman_active": false, "kinetic_energy": "O 85%"}, {"frequency_cm-1": 334, "symmetry": "B1u (∥ c)", "relative_intensity": 100, "raman_active": false, "kinetic_energy": "O 75%, Cu 25%", "motion": "stretches Cu–O"}, {"frequency_cm-1": 350, "symmetry": "Ag", "relative_intensity": null, "raman_active": true, "kinetic_energy": "O 98%", "motion": "stretches Cu–O"}, {"frequency_cm-1": 423, "symmetry": "B1u (∥ c)", "relative_intensity": 9, "raman_active": false, "kinetic_energy": "O 86%"}, {"frequency_cm-1": 566, "symmetry": "Ag", "relative_intensity": null, "raman_active": true, "kinetic_energy": "O 95%", "motion": "stretches Cu–O"}, {"frequency_cm-1": 570, "symmetry": "B2u (∥ b)", "relative_intensity": 38, "raman_active": false, "kinetic_energy": "O 83%, Cu 17%", "motion": "stretches Cu–O"}, {"frequency_cm-1": 590, "symmetry": "B2u (∥ b)", "relative_intensity": 97, "raman_active": false, "kinetic_energy": "O 87%", "motion": "stretches Cu–O"}, {"frequency_cm-1": 594, "symmetry": "B1u (∥ c)", "relative_intensity": 35, "raman_active": false, "kinetic_energy": "O 88%", "motion": "stretches Cu–O"}, {"frequency_cm-1": 621, "symmetry": "B3g", "relative_intensity": null, "raman_active": true, "kinetic_energy": "O 88%", "motion": "stretches Cu–O"}]}}, "structure": {"cell": {"a": 3.154, "b": 3.844, "c": 18.49}, "sites": [["Ca", "4i", 0, 0, 0.3965], ["Cu", "2a", 0, 0, 0], ["Cu", "4i", 0, 0, 0.2087], ["O", "2d", 0.5, 0, 0.5], ["O", "4i", 0, 0, 0.1031], ["O", "4j", 0.5, 0, 0.2904]], "relaxed_in": "r²SCAN", "starting_structure": "a calculated one from the Open Quantum Materials Database"}, "ground_state": {"method": "r²SCAN", "program": "dft", "energy_above_hull_meV_per_atom": 62, "magnetic_order": "antiferromagnetic"}, "notes_on_the_results": {"notes": ["The second strongest line, at 590 cm⁻¹, is 97% as strong as the strongest, so a small error could make them change places. No line or strength counts as a value, since the structure is unstable.", "The Born charges, as means over directions and each element's atoms, are 2.48 for Ca, 2.12 for Cu and −2.26 for O. A line's dipole needn't follow from the mean Born charges, since their principal values run from 0.27 to 2.67 for Cu and from −3.25 to −1.56 for O.", "An imaginary frequency means that in r²SCAN the crystal would distort along that vibration. Moving the atoms along the vibration at 172i cm⁻¹ would lower the space group to Imm2.", "The remaining notes are on the crystal's structure and ground state.", "Another structure of this formula, one built by analogy in space group Cmmm, lies 34 meV per atom below the crystal.", "Without a U, the gap in r²SCAN of a compound with moments on an open d shell can be several times too narrow."]}, "run_times": {"this_property": ["r²SCAN finite-difference Γ-point phonons with their ground state (20 atoms, 216 k-points, spin-polarised): 9.3 min on 16 vCPUs (AMD EPYC).", "r²SCAN single point with Berry-phase polarisation, 17 runs (20 atoms, 8×8×8 k-mesh, spin-polarised): 28 s to 2.6 min each on 16 vCPUs (AMD EPYC), summing to 33 min.", "HSE06 single point (20 atoms, 40 k-points, spin-polarised): 47 s on 16 vCPUs (AMD EPYC).", "HSE06 DFPT permittivity and Born charges with their ground state (20 atoms, 40 k-points, further k-points of its own for the field's response, spin-polarised): 6.8 min on 32 vCPUs (AMD EPYC).", "Together these used 15 vCPU-hours."]}}